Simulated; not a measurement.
{"formula": "TiAg", "space_group": "P4/nmm", "property": "surface energy and work function", "of": {"face": "(1 0 1)", "termination": "Ti, with Ag at 0.66 Å beneath it as cut"}, "method": {"name": "r²SCAN on a slab", "program": "dft", "known_error": "In our r²SCAN tests, work functions were 0.2 eV too low on average and up to 0.7 (37 faces of 16 crystals), and five elements' mean surface energies within 21% of measurement; compounds' are untested."}, "notes": ["The surface stress is rough: in our test on one face of a metal, it went from 0.8 to 1.9 N/m with the mesh and the thickness.", "The cut breaks 15.9 Ag–Ag (2.90 to 2.92 Å), 15.9 Ti–Ag (2.93 Å) and 15.9 Ti–Ti (2.79 to 2.90 Å) bonds per nm², for the two new faces together.", "The slab is bare and stoichiometric. A learned potential (PET-OMat) chose its cut and starting positions, from which r²SCAN relaxed it. A reconstruction may have been missed, and no other thickness was tried."], "values": {"surface_energy_J_per_m2": 1.78, "work_function_eV": 3.54, "tensile_surface_stress_averaged_over_directions_N_per_m": 1.9, "outer_atoms_move_out_from_slab_middle_A": {"Ti": -0.21}}, "structure": {"origin_choice": 2, "cell": {"a": 2.898, "c": 8.16}, "sites": [["Ti", "2c", 0.25, 0.25, 0.1158], ["Ag", "2c", 0.25, 0.25, 0.6274]], "relaxed_in": "r²SCAN", "starting_structure": "a calculated one from the Materials Project", "slab": {"atoms": 24, "thickness_A": 16.4, "surface_cell": {"a": 2.9, "b": 8.66, "gamma": 90.0}}}, "ground_state": {"method": "r²SCAN", "program": "dft", "energy_above_hull_meV_per_atom": 0, "magnetic_order": "none"}, "notes_on_the_results": {"notes": ["Another cut of this face gives 1.83 J/m²."]}, "run_times": {"this_property": ["The learned potential PET-OMat, first guess at the structure, which DFT may not use (4 atoms): 9 s on 4 vCPUs (AMD EPYC).", "The learned potential PET-OMat, screening and relaxations of candidate slabs, 3 runs (at most 112 atoms): from 24 s (1 face) to 70 s (14 faces) on 16 vCPUs (AMD EPYC), summing to 2.0 min.", "r²SCAN relaxation in a fixed cell (8 atoms, 169 k-points, cell with vacuum, 4 steps): 36 s on 4 vCPUs (AMD EPYC).", "r²SCAN relaxation in a fixed cell, 4 runs (cell with vacuum): from 86 s (24 atoms, 65 k-points, 4 steps) to 11 min (40 atoms, 39 k-points, 6 steps) on 16 vCPUs (AMD EPYC), summing to 16 min.", "r²SCAN single point, 5 runs: from 12 s (4 atoms, 2,888 k-points) to 50 s (8 atoms, 1,748 k-points) on 4 vCPUs (AMD EPYC), summing to 2.2 min.", "r²SCAN single point, 4 runs (cell with vacuum): from 34 s (24 atoms, 133 k-points) to 5.0 min (40 atoms, 76 k-points) on 16 vCPUs, summing to 7.6 min.", "Together these used 7.1 vCPU-hours.", "These runs were for 5 cuts of its faces together."]}}